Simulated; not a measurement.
{"formula": "Ca2B6O11", "space_group": "P2_1/c", "property": "effective masses", "method": {"name": "r²SCAN without spin–orbit coupling or phonons, as the bare bands' conductivity masses, averaged over each edge's carriers at 300 K", "program": "The DFT code and BoltzTraP2 26.3.1", "known_error": "We have no test on bands as narrow as its holes', whose masses depend strongly on the functional, and whose real carriers often hop as small polarons, while in our tests the electrons' masses of 12 semiconductors were 8% off HSE06's."}, "notes": ["A carrier's mass is the harmonic mean over directions.", "The distance to the next band is the least at one k-point, among the states within 0.1 eV of the edge.", "Coordinates of k are in the reciprocal axes of the conventional cell.", "The remaining notes are on the crystal's structure and ground state.", "The gap in r²SCAN is typically 20 to 30% too narrow, by our tests."], "values": {"electron_mass_mₑ": 0.68, "electron_masses_by_direction_mₑ": {"at 15° from c": 0.55, "along b": 0.74, "at 15° from the normal to the bc plane": 0.78}, "electron_density_of_states_mass_mₑ": 0.67, "effective_density_of_conduction_states_at_300_K_per_cm3": 1.4e+19, "conduction_bottom_at": "Γ", "distance_to_the_next_conduction_band_eV": 0.46, "hole_mass_mₑ": 4.3, "hole_masses_by_direction_mₑ": {"at 2° from c": 1.6, "at 2° from the normal to the bc plane": 19, "along b": 28}, "hole_density_of_states_mass_mₑ": 6.7, "effective_density_of_valence_states_at_300_K_per_cm3": 4.3e+20, "valence_top_at": "zone-boundary point k = (0.5, 0, 0)", "distance_to_the_next_valence_band_eV": 0.0}, "structure": {"cell": {"a": 8.568, "b": 10.724, "c": 8.631, "beta": 111.31}, "sites": [["Ca", "4e", 0.0251, 0.0085, 0.2814], ["Ca", "4e", 0.4157, 0.1615, 0.6406], ["B", "4e", 0.0092, 0.2495, 0.9881], ["B", "4e", 0.196, 0.237, 0.3073], ["B", "4e", 0.24, 0.6157, 0.6212], ["B", "4e", 0.2852, 0.6554, 0.1006], ["B", "4e", 0.287, 0.0635, 0.9599], ["B", "4e", 0.4163, 0.08, 0.267], ["O", "4e", 0.0709, 0.1988, 0.1543], ["O", "4e", 0.0803, 0.6527, 0.6261], ["O", "4e", 0.1142, 0.6351, 0.0287], ["O", "4e", 0.1437, 0.195, 0.4448], ["O", "4e", 0.2199, 0.5506, 0.463], ["O", "4e", 0.2239, 0.1241, 0.8075], ["O", "4e", 0.326, 0.5352, 0.7647], ["O", "4e", 0.3458, 0.7264, 0.6376], ["O", "4e", 0.362, 0.1803, 0.3462], ["O", "4e", 0.3983, 0.5582, 0.1378], ["O", "4e", 0.3997, 0.1189, 0.0959]], "relaxed_in": "r²SCAN", "starting_structure": "a calculated one from the Materials Project"}, "ground_state": {"method": "r²SCAN", "program": "dft", "energy_above_hull_meV_per_atom": 0, "magnetic_order": "none"}, "run_times": {"this_property": ["r²SCAN single point with band energies, 5 runs (76 atoms, 16 k-points): from 32 s (bands at 26 k-points) to 3.9 min (bands at 320 k-points) on 16 vCPUs (AMD EPYC), summing to 13 min.", "BoltzTraP2, band interpolation and Boltzmann transport (76 atoms, 8 bands, 431 irreducible k-points): 3 s on 4 vCPUs (Intel Xeon).", "Together these used 3.4 vCPU-hours."]}}